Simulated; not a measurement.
{"formula": "Ge3O4", "space_group": "P4_2/mbc", "property": "point defect", "of": {"defect": "C on O's site", "site": ["O", "8h", 0.1023, 0.6203, 0]}, "method": {"name": "HSE06 supercell at one k-point, with the atoms held where r²SCAN left them after a search in PBEsol, and corrected for its size", "program": "VASP 6.6.1, with our DFT code for the band gap and the permittivities, and pydefect 0.10.1 for the correction", "known_error": "Only two deep acceptors' levels were checked, which were 0.06 and 0.13 eV deeper than measured; it binds localised holes less deeply than our study in r²SCAN, by up to 2 eV in the widest gaps."}, "notes": ["Only the nearest neighbours are listed, so longer bonds may be left out.", "The remaining notes are on the crystal's structure and ground state.", "The gap in r²SCAN is typically 20 to 30% too narrow, by our tests."], "caution": "Some of these results are doubtful; see the notes after them.", "structure": {"cell": {"a": 8.042, "c": 5.641}, "sites": [["Ge", "4d", 0, 0.5, 0.25], ["Ge", "8h", 0.1479, 0.1674, 0], ["O", "8g", 0.3318, 0.8318, 0.25], ["O", "8h", 0.1023, 0.6203, 0]], "relaxed_in": "r²SCAN", "starting_structure": "a guess, made by putting other elements into another crystal's structure, and relaxing or resizing it with learned potentials"}, "values": {"host_band_gap_eV": 3.18, "stable_charges": [0, -1, -2], "further_charges_may_be_stable": true, "transition_levels": [{"charges": "0/-1", "above_valence_band_eV": 1.04, "below_conduction_band_eV": 2.14}, {"charges": "-1/-2", "above_valence_band_eV": 1.35, "below_conduction_band_eV": 1.83}]}, "ground_state": {"method": "r²SCAN", "program": "our DFT code", "energy_above_hull_meV_per_atom": 100, "magnetic_order": "none"}, "notes_on_the_results": {"notes": ["Charges from 0 to −2 were calculated, in a supercell of 56 atoms whose images lie 9.8 Å apart. There, at one mean-value k-point, away from Γ, VASP relaxed ten defect structures with PBEsol, and then, with r²SCAN, the best at each charge that the defect held. A relaxation stops, often at its first step in the second functional, once it is predicted to gain under 4 meV more in the first or 8 meV in the second, and that gain is counted. One that runs out of steps may have up to 50 meV left. The size correction (after Kumagai and Oba) uses a static permittivity of 12.1 to 15.7 by axis. Of two sites it is on the one that is lowest at a charge of −2, by 1.17 eV in PBEsol. Its other charges were started only there, and on another site its levels may differ.", "VASP then ran HSE06 on four of the defect's structures and on the perfect cell, with the atoms held. Those are the states that were stable in r²SCAN or might become so, and the hybrid hasn't tested any other charge. The valence-band top is the perfect cell's highest level, moved by r²SCAN's step from its k-point to the true top, and the gap of 3.2 eV is HSE06's by our DFT code.", "As the Fermi level rises through the gap, the defect's charge goes from 0 to −1, then −2. (0/−1) lies 1.04 eV above the valence-band top and 2.14 eV below the conduction-band bottom. (−1/−2) lies 1.35 eV above the valence-band top and 1.83 eV below the conduction-band bottom. No positive state was found to be stable in the gap.", "Counting from the valence-band top, the study from r²SCAN's energies, in the same gap, has (0/−1) unsettled at 0.71 eV; (−1/−2) at 1.60 eV. That study's energy at a charge of −1 isn't plain r²SCAN's, whose self-interaction tends to spread a carrier. The trapped hole's energy is taken from its orbital, as calculated in the same structure without that carrier.", "At a charge of −2, it has 4 Ge at 1.93 to 2.06 Å, where O had 3 Ge at 1.90 to 2.04 Å. At a charge of −1, with one unpaired electron and 59% of the atoms' spin on one Ge and one C, it has 4 Ge at 1.90 to 2.15 Å, where O had 3 Ge at 1.90 to 2.04 Å. At a charge of 0, it has 4 Ge at 1.99 to 2.05 Å, where O had 3 Ge at 1.90 to 2.04 Å, and lies 0.4 Å off the site.", "With self-interaction taken out, the study in r²SCAN traps a hole 1.60 eV from the valence-band top, at a charge of −1. Methods can differ by half an eV or more on such a carrier, even on one structure.", "No run was made at a positive charge, since the search stops where PBEsol shows no level of the defect's own for more holes, so such a state isn't ruled out.", "HSE06 often makes so wide a gap too narrow, by a few tenths of an eV or, in the widest, by over 2 eV, so levels may lie further from one edge or both than is given, and one just inside the true gap may be missed.", "The remaining notes are on the crystal's structure and ground state.", "Learned potentials relaxed some other structures of this formula and put them higher, and DFT didn't calculate them, so one may still be lower."]}, "run_times": {"this_property": ["Our DFT code, r²SCAN single point (28 atoms, 24 k-points): 11 s on 4 vCPUs (AMD EPYC).", "Our DFT code, HSE06 single point with band energies (28 atoms, 36 k-points, bands at 1 k-point): 1.9 min on 16 vCPUs (AMD EPYC).", "Our DFT code, r²SCAN single point with band energies (28 atoms, 54 k-points, bands at 4 k-points): 18 s on 4 vCPUs (AMD EPYC).", "Our DFT code, r²SCAN DFPT Γ-point phonons, permittivity and Born charges with their ground state (28 atoms, 48 k-points, further k-points of its own for the field's response): 1.8 min on 16 vCPUs (AMD EPYC).", "pydefect, finite-size charge corrections, 26 runs: 2 to 4 s each on 4 vCPUs (AMD EPYC), summing to 63 s.", "Its runs, timed or not, include those on the perfect crystal, and the semilocal search for the defect's structures."]}}